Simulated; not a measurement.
{"step": "SiBr2I* → SiBrI* + Br*", "face": "TaSi₂(10-12)", "about": "Part of a network of reactions for the thermal atomic layer deposition of TaSi2 on itself. The slab was cut from the crystal at rev-vdW-DF2's lattice (a = 4.800, c = 6.586 Å), and is 7.6 Å thick, with its lowest 52% of atoms held and Si outermost. In rev-vdW-DF2 it had the lowest surface energy of 24 endings of 6 low-index faces that aren't polar, each in its smallest cell, at chemical potentials midway between those of the film's equilibria with its two neighbouring solids. In rev-vdW-DF2's tests of this slab with Cl, CO and an adatom, a finer k-mesh than the energies' moved an energy of adsorption by up to 0.009 eV (0.6%), a wider cell (where the site was the same) by 0.01 eV (0.7%), and more held layers by 0.06 eV (3.8%), where the percentages are of those energies' mean size.", "method": "Plane-wave PAW DFT in our DFT code. rev-vdW-DF2 made the structures and vibrations, from starts that learned potentials proposed, and r²SCAN+rVV10, optB88-vdW and RPBE are single points on those structures. optB88-vdW is close kin to rev-vdW-DF2, so their agreement shows little, and RPBE has no dispersion, so it binds large fragments too weakly. A star marks what is adsorbed. Each fragment is alone in its cell on a clean face, where a film that grows is crowded and rough. Energies are electronic, with no zero-point energy unless they say so. The slab is Ta27Si60, with its lowest 45 atoms held, in a cell of 1.53 nm² by 25 Å, with a dipole correction. Its k-mesh is 2×2 shifted for structures and 3×3 shifted for energies, which are extrapolated from a Gaussian smearing of 0.2 eV. Each energy had a search for lower electronic states. rev-vdW-DF2's also tested for a magnet, and the other methods have spin only where it found one. Wavenumbers are with the slab held still, so by the reduced mass the stretch of a bond to one of its atoms is too low, by up to about half where that atom is much the lighter. Reactants and products are each at their lowest found, and apart, from runs that aren't among those timed here. Atoms count as bonded within 1.22 times the sum of their covalent radii plus 0.1 Å, and hollows of different stacking aren't told apart.", "search": "The learned potential PET-MAD began 18 scans and 40 guesses with the bonds half made, and refined the lowest, which it also tried at 24 other places. Another learned potential climbed from 32 copies of the lowest tops. DFT tried 4 of the lowest paths, and a lower one may exist. Moves between sites and conformers are taken to be faster than the step. One calculator jumped between all these structures, which is the likely cause of any warning on its trajectory's energy.", "known_errors": ["Against 15 barriers of small molecules on Ru, Rh, Ir and NiAl, derived from measurements (three are those of functionals that match molecular beams, one of them RPBE), the mean absolute error was 0.41 eV (46% of the mean size) in rev-vdW-DF2, 0.50 (55%) in r²SCAN+rVV10, 0.35 (39%) in optB88-vdW and 0.16 (18%) in RPBE. On average rev-vdW-DF2 put the 7 from the gas 0.56 eV (77%) too low, the 5 splittings on the surface 0.29 eV (31%) too low and the 3 recombinations 0.28 eV (22%) too high. In rev-vdW-DF2, 29 differences between them of over 0.2 eV (0.87 on average) were 58% off, and 86% had the right sign. So rev-vdW-DF2 missed our pass mark (0.2 eV and 25%, with differences under 50% off and 85% right in sign). RPBE met it. Trends between faces are barely tested. No measured case had a halogen, a precursor or a large ligand, or was on Mo or a silicide.", "A random 162 steps were searched again on PET-MAD alone, about three times as hard and from another seed. In rev-vdW-DF2 its top was over 0.1 eV lower (about 14% of a typical barrier) in 24, and that much higher in 11. Only 10 of the lower ones were converged saddles that lead to the products, and those were at most 0.5 eV lower.", "As a test of the program alone, VASP made r²SCAN+rVV10 single points on the same structures for 1099 steps of smaller fragments without spin. Its barriers differed from our DFT code's by a mean 0.004 eV (0.6% of their mean size), and by at most 0.03."], "outcome": "The top is a saddle that was converged on DFT's forces, with a negative curvature along its mode. DFT relaxations from its two sides gave the structures before and after it. Those could stop at 0.05 eV/Å, so either may be a shelf and no true minimum.", "top_above_the_reactants_eV": {"rev-vdW-DF2": 0.26, "r²SCAN+rVV10": 0.26, "optB88-vdW": 0.27, "RPBE": 0.28, "range": "0.02 eV, 7% of their mean size (0.01 eV without RPBE)"}, "reaction_energy_eV": {"rev-vdW-DF2": -0.26, "r²SCAN+rVV10": -0.38, "optB88-vdW": -0.19, "RPBE": -0.19, "range": "0.19 eV, 75% of their mean size (0.19 eV without RPBE)", "signs": "agree"}, "rates": {"about": "By transition-state theory, at kT/h over the highest in free energy of the top and the two sides, with no tunnelling, diffusion or count of equivalent paths. Where two fragments meet, a constant is per site, and is to be multiplied by both coverages. The adsorbate's atoms vibrate harmonically on a rigid slab, with imaginary modes and those under 50 cm⁻¹ raised to that, which understates the entropy of what is loosely bound.", "°C": [200, 300, 400], "forward": {"rev-vdW-DF2_zero_point_change_to_the_top_eV": -0.01, "rev-vdW-DF2_prefactor_over_the_top_at_300_°C_per_s": "4.2e+12", "log10_rate_constant_per_s": {"rev-vdW-DF2": [10.0, 10.5, 10.8], "r²SCAN+rVV10": [9.9, 10.4, 10.8], "optB88-vdW": [9.8, 10.3, 10.7], "RPBE": [9.7, 10.2, 10.6], "range": [0.3, 0.3, 0.2], "range_without_RPBE": [0.2, 0.2, 0.1]}}, "backward": {"rev-vdW-DF2_zero_point_change_to_the_top_eV": -0.01, "rev-vdW-DF2_prefactor_over_the_top_at_300_°C_per_s": "4.8e+12", "log10_rate_constant_per_s": {"rev-vdW-DF2": [7.3, 8.2, 8.9], "r²SCAN+rVV10": [5.9, 7.1, 7.9], "optB88-vdW": [7.9, 8.7, 9.3], "RPBE": [7.7, 8.6, 9.2], "range": [2.0, 1.6, 1.4], "range_without_RPBE": [2.0, 1.6, 1.4]}}}, "in_rev-vdW-DF2": {"apart": {"SiBr2I*": "Si to 1 Ta; I to 1 Si and 1 Ta", "Br*": "Br to 1 Si and 1 Ta", "SiBrI*": "Si to 1 Si and 1 Ta; I to 1 Ta"}, "along_the_path": {"before": {"eV_against_the_top_on_the_structures_mesh": -0.26, "parting_Br1–Si2_Å": 2.29, "bonded": "Si to 1 Ta; I to 1 Si and 1 Ta"}, "top": {"eV_against_the_top_on_the_structures_mesh": 0.0, "parting_Br1–Si2_Å": 3.02, "bonded": "Br to 1 Si; Si to 1 Si and 1 Ta; I to 1 Ta"}, "after": {"eV_against_the_top_on_the_structures_mesh": -0.21, "parting_Br1–Si2_Å": 4.32, "bonded": "Br to 1 Si and 1 Ta; Si to 1 Si and 1 Ta; I to 1 Ta"}}, "at_the_top": {"bonds_to_the_slab_Å": {"Br1–Si(s)": [2.38], "Si2–Ta(s)": [2.49], "Si2–Si(s)": [2.64], "I4–Ta(s)": [3.14]}, "own_bonds_Å": {"Si2–Br3": 2.24, "Si2–I4": 2.58}, "bader_charge_e": -0.71, "bader_charges_e": {"Br1": -0.59, "Si2": 0.86, "Br3": -0.62, "I4": -0.37}, "work_function_eV": {"clean": 4.94, "with_it": 4.92}, "d_band_centre_of_the_bonded_atoms_when_clean_eV": 0.62, "largest_move_of_a_slab_atom_Å": 0.17, "wavenumbers_cm-1": "66i 33 33 39 51 64 76 93 132 164 290 441", "structure_Å": "Br1 0.00 0.00 2.43; Si2 2.00 2.10 1.58; Br3 3.16 1.95 3.49; I4 0.30 4.01 1.96; Si(s) -0.10 0.17 0.06; Ta(s) 2.23 1.39 -0.80; Si(s) 3.23 3.83 0.01; Ta(s) 0.81 4.30 -1.13"}}, "run_times": ["a search for a fragment's poses with the learned potential PET-MAD (91 atoms): 702 s on 16 vCPUs (Intel Xeon).", "a search for a step's saddles with the learned potential PET-MAD (91 atoms): 954 s on 16 vCPUs (AMD EPYC).", "rev-vdW-DF2 search for a saddle and its ends in our DFT code, with the learned potential PET-MAD choosing the steps, 2 runs (91 atoms): 767 to 809 s each on 16 vCPUs (AMD EPYC, Intel Xeon).", "rev-vdW-DF2 relaxation of a slab in our DFT code (87 atoms): 36 s on 16 vCPUs (AMD EPYC).", "rev-vdW-DF2 single point on a slab in our DFT code, with a search for lower electronic states, 3 runs (87 to 91 atoms): 24 to 328 s each on 16 vCPUs (AMD EPYC).", "r²SCAN+rVV10 single point on a slab in our DFT code, with a search for lower electronic states, 2 runs (87 to 91 atoms): 135 to 711 s each on 16 vCPUs (AMD EPYC, Intel Xeon).", "optB88-vdW single point on a slab in our DFT code, with a search for lower electronic states, 2 runs (87 to 91 atoms): 43 to 57 s each on 16 vCPUs (AMD EPYC).", "RPBE single point on a slab in our DFT code, with a search for lower electronic states, 2 runs (87 to 91 atoms): 48 to 159 s each on 16 vCPUs (AMD EPYC, Intel Xeon).", "searches for saddles and their ends with a learned potential, and not DFT (91 atoms): 20 s on one shared H100.", "rev-vdW-DF2 force constants of an adsorbate by finite differences in our DFT code (91 atoms): 483 s on 16 vCPUs (AMD EPYC)."]}